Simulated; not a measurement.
{"formula": "YZrSbO6", "space_group": "P-31c", "property": "electric field gradients and quadrupole couplings", "method": {"name": "r²SCAN", "program": "dft", "known_error": "In our tests on 74 crystals, 83 quadrupole couplings of various elements lay typically 10% from the measured ones, and within 25% four times in five, though small ones can be far off."}, "notes": ["The gradients are for atoms at rest. Vzz is the tensor's principal value of largest size. A coupling is the size of eQVzz/h, for the isotope's tabulated quadrupole moment Q (Stone, IAEA, INDC(NDS)-0833, 2021).", "Spin–orbit coupling is left out, which can move the gradients at and beside Sb. In our tests it moved some heavy elements' by next to nothing, and Bi's in Bi₂Se₃ by over half.", "The remaining notes are on the crystal's structure and ground state.", "The gap in r²SCAN is typically 20 to 30% too narrow, by our tests."], "values": {"sites": {"Y": {"Vzz_1e21_V_per_m2": 0.3, "asymmetry": 0.0}, "Zr": {"Vzz_1e21_V_per_m2": 8.08, "asymmetry": 0.0, "isotope": "91Zr", "quadrupole_coupling_size_MHz": 34.4, "highest_NQR_line_MHz": 10.3}, "Sb": {"Vzz_1e21_V_per_m2": 2.69, "asymmetry": 0.0, "Vzz_axis": "along c", "isotope": "121Sb", "quadrupole_coupling_size_MHz": 35.4, "highest_NQR_line_MHz": 10.6}, "O": {"Vzz_1e21_V_per_m2": 7.43, "asymmetry": 0.33, "isotope": "17O", "quadrupole_coupling_size_MHz": 4.6, "highest_NQR_line_MHz": 1.35}}}, "structure": {"cell": {"a": 5.364, "c": 9.611}, "sites": [["Y", "2b", 0, 0, 0], ["Zr", "2c", "1/3", "2/3", 0.25], ["Sb", "2d", "2/3", "1/3", 0.25], ["O", "12i", 0.0163, 0.3629, 0.6367]], "relaxed_in": "r²SCAN", "starting_structure": "a calculated one from the Alexandria database"}, "ground_state": {"method": "r²SCAN", "program": "dft", "energy_above_hull_meV_per_atom": 84, "magnetic_order": "none"}, "notes_on_the_results": {"notes": ["By Löwdin's projections, Sb's p orbital along the axis of Vzz holds 0.58 electrons, and the two across it 0.60 each on average. These counts move charge from anions to cations, so they compare only between sites with like neighbours, and to about 0.03 electron. In our tests an imbalance of under 0.2 electron followed the gradient poorly."]}, "run_times": {"this_property": ["r²SCAN single point with electric field gradients (18 atoms, 196 k-points): 12 s on 4 vCPUs (AMD EPYC).", "r²SCAN single point (18 atoms, 196 k-points): 14 s on 4 vCPUs (AMD EPYC).", "Together these used 1.7 vCPU-minutes."]}}